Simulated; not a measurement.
{"formula": "LaNiSi", "space_group": "I4_1md", "property": "phonon-limited electrical resistivity", "method": {"name": "Harmonic phonons and their coupling to the electrons by linear response in r²SCAN, without spin–orbit coupling, and then the Boltzmann equation, whose result our own script scales to the converged plasma energy", "program": "dft", "known_error": "In our tests it gave 0.35 to 1.6 times the measured resistivities of 37 compounds, and typically 0.85 times."}, "notes": ["The mesh of phonons stands for a supercell 11 Å wide. The electrons' smearing of 0.4 eV, with which the phonons were calculated, can hide a weak charge-density wave. For the sums over the Fermi surface, the phonons and their coupling were interpolated onto a much denser mesh.", "The resistivity that is given without an axis is the inverse of the conductivity's mean over directions, the mean free path is a mean too, and the plasma energy a root mean square.", "Spin fluctuations are left out, and if they are strong here they would add to the resistivity.", "In our tests on 20 superconductors, λ in r²SCAN was typically 1.5 times the value inferred from experiment.", "The remaining notes are on the crystal's structure and ground state.", "A real form can lie above another if it is made at high pressure or temperature. DFT can also misrank two forms, as r²SCAN puts rutile above anatase, and hcp Co above bcc."], "caution": "Some of these results are doubtful; see the notes after them.", "values": {"resistivity_300K_microohm_cm": 110, "resistivity_by_axis_300K_microohm_cm": {"a": 100, "c": 160}, "resistivity_rise_300K_percent_per_K": 0.36, "resistivity_77K_microohm_cm": 19, "resistivity_of_8nm_wire_along_best_of_three_axes_300K_microohm_cm": 120, "current_weighted_mean_free_path_300K_nm": 2.3, "drude_lifetime_300K_fs": 5.8, "electronic_thermal_conductivity_by_wiedemann_franz_300K_W_per_m_K": 6.4, "plasma_energy_eV": 2.7, "plasma_energy_by_axis_eV": {"a": 2.9, "c": 2.2}, "root_mean_square_fermi_speed_1e6_m_per_s": 0.26, "states_of_both_spins_at_fermi_level_per_eV_per_atom": 0.87, "electron_phonon_coupling_lambda": 0.77, "transport_electron_phonon_coupling": 0.81, "phonon_energy_below_which_half_of_the_transport_coupling_lies_meV": 15, "phonon_energy_below_which_half_of_the_resistivity_at_77K_lies_meV": 12}, "measured": ["Measured: electron–phonon coupling constant 0.48 (polycrystal, by McMillan's formula, from Tc and the calorimetric Debye temperature)."], "structure": {"cell": {"a": 4.193, "c": 13.943}, "sites": [["La", "4a", 0, 0, 0], ["Ni", "4a", 0, 0, 0.4097], ["Si", "4a", 0, 0, 0.5793]], "relaxed_in": "r²SCAN", "starting_structure": "a calculated one from the Materials Project"}, "ground_state": {"method": "r²SCAN", "program": "dft", "energy_above_hull_meV_per_atom": 26, "magnetic_order": "none"}, "notes_on_the_results": {"notes": ["The density of states is averaged over much less than 0.1 eV, and a mean over that range differs from it.", "In μΩ cm, the resistivity is 1207 times the transport coupling, λ_tr, over the square of the plasma energy in eV, times 0.96 for how fully 300 K excites the phonons, and times 0.89 for the rest: the current favours the states that scatter least, and the bands change within kT of the Fermi level. The rise with temperature and the value at 77 K are by Ziman's formula, which at 77 K lay 10 to 80% above the full Boltzmann equation in our tests.", "The mean free path is so short that a real crystal's resistivity would begin to saturate, below the value given. The wire is a square one along a, the best of three directions at right angles, whose walls scatter every electron diffusely. Wires in other directions may differ: in our two tests on cubic metals, they gave up to 7% more in NiAl, and about twice as much in ReO₃.", "The mean free path isn't scaled to the converged plasma energy, and its convergence with the mesh for the Fermi surface wasn't checked. With an eighth of the points on the mesh for the Fermi surface, the resistivity comes out 1% lower, and changes by up to 2% along single directions, and the wire's differs by 1%. The full mesh's density of states is within 3% of the converged one. The phonons' own mesh wasn't refined. The phonons were calculated directly at none of the wavevectors that would double the primitive cell, so an instability there could be missed.", "The remaining notes are on the crystal's structure and ground state.", "The crystal lies 26 meV per atom above another structure of this formula, one from Alexandria in space group P2_13."]}, "run_times": {"this_property": ["r²SCAN single point, 2 runs (6 atoms): 4 s (72 k-points) and 16 s (800 k-points) on 4 vCPUs.", "r²SCAN relaxation (6 atoms, 400 k-points, 2 steps): 14 s on 4 vCPUs (Intel Xeon).", "r²SCAN DFPT electron–phonon coupling with its ground state, Boltzmann resistivity and Eliashberg equations (6 atoms, 243 k-points, 9-point q-mesh, 4,608-point fine k- and q-mesh): 23 min on 16 vCPUs (AMD EPYC).", "Together these used 6.1 vCPU-hours."]}}